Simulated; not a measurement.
{"material": "TiSi₂ on 3C-SiC(110)", "family": "contacts to silicon carbide", "design": {"semiconductor": "3C-SiC", "face": "(110)", "contact": "TiSi2"}, "name": "TiSi₂ on 3C-SiC(110)", "semiconductor": "3C-SiC", "semiconductor_face": "(110)", "contact": "TiSi2", "contact_structure": "C54", "contact_space_group": "Fddd", "spin": "none, so any magnetic order is left out", "terminating_element": null, "segregated_element": null, "method": "Periodic cells of alternating semiconductor and contact, each with two interfaces and its own orientation of the contact, which takes the strain. The learned potential PET-MAD chose each cell's endings and arrangement. Our DFT code then relaxed all but the semiconductor's middle in r²SCAN (PAW, 480 eV). A barrier joins r²SCAN's Fermi level to the bulk's HSE06 band edges through the electrostatic potential in that middle, with spin–orbit coupling in the valence edge. It and the interface energy are means of the cell's two interfaces. The interface energy is against the bulk semiconductor and the strained contact, whose strain energy is the learned potential's, at the chemical potentials given, which are in the middle of any range that is left free, and against the pure element for any added atoms. That with no reservoir has each cell at the potentials that favour it least, of those that the two crystals allow. A relaxation has settled once its forces are under 0.12 eV/Å and the next step promises under 0.03 eV, or once they are under 0.35 eV/Å and two steps have gained under 0.03 eV.", "check_against_measurements": {"summary": "This method failed its comparison with measurements on such contacts. Against 8 published barriers of cleanly laid or reacted contacts on bare 6H-SiC, it was 0.39 eV off (root mean square), and 0.18 eV too high on average. Seven more, on oxygen-covered 3C-SiC, were 0.71 eV too low. Over all 15, the difference between two contacts was 0.51 eV off, which is worse than the 0.41 eV of predicting none, and had the right sign in only 12 of 23 pairs that differ by 0.2 eV or more. Most compounds, and interface energies, are unchecked. The calculated gaps are 0.11 to 0.14 eV under the measured ones in Hara's thesis (Kyoto University). So these values are this method's, and aren't known to be a real contact's.", "properties": {}}, "notes": ["with one cell, the barrier is that of the arrangement found, and another search could give a different one", "every interface is clean and at 0 K; the search lets the outer 3 to 4 Å of each crystal mix, which for a reactive metal can take up most or all of the contact, as that may be only 11 Å thick", "the search is short and can miss the lowest arrangement, and the barriers have no image lowering or band bending", "the k-mesh is shifted to leave out the zone's centre, so states at a band's very edge aren't sampled; a negative barrier means that the Fermi level lies in the band, and its size is rough", "VASP supplied the band edges' small steps from the k-mesh to the true extrema, and the spin–orbit shift"], "electron_barrier_eV": 0.54, "hole_barrier_eV": 1.68, "hse06_band_gap_eV": 2.22, "interface_energy_J_per_m2": 2.29, "interface_energy_with_no_reservoir_J_per_m2": 2.55, "values_are": "means over the cells", "cells_without_a_result": 0, "barrier_standard_error_eV": 0.27, "barrier_standard_error_is": "from the 0.27 eV by which such a contact's cells usually scatter", "chemical_potentials_against_the_elements_eV": {"Si": -0.36, "C": -0.36, "Ti": -0.87}, "cells": [{"contact_face": "(111)", "contact_strains_percent": [5.5, -6.0], "area_angstrom2": 67.0, "formula": "C65Si107Ti24", "electron_barrier_eV": 0.54, "hole_barrier_eV": 1.68, "interface_energy_J_per_m2": 2.29, "k_mesh": [4, 4, 1], "largest_force_eV_per_angstrom": 0.093, "relaxation_settled": true, "thickest_mixed_layer_angstrom": 0.0, "contact_atoms": 66, "contact_atoms_over_3.6_angstrom_from_the_semiconductors": 42, "structure_from_the_learned_potential": {"lattice_angstrom": [[-6.157, 4.354, 0.0], [-3.079, -8.707, 0.0], [0.208, 1.145, 34.006]], "species": ["Si", "Si", "Si", "Si", "Si", "Si", "Si", "Si", "Si", "Ti", "Ti", "Ti", "Ti", "Si", "Ti", "Ti", "Si", "Si", "C", "C", "C", "Si", "Si", "C", "Si", "Si", "C", "Si", "Si", "Si", "Si", "C", "Si", "C", "C", "Si", "C", "C", "C", "C", "C", "C", "Si", "Si", "Si", "C", "Si", "Si", "Si", "C", "Si", "C", "Si", "C", "Si", "C", "Si", "C", "Si", "C", "Si", "C", "Si", "C", "Si", "C", "Si", "C", "Si", "C", "Si", "C", "Si", "C", "Si", "C", "Si", "C", "Si", "C", "Si", "C", "Si", "C", "Si", "C", "Si", "C", "Si", "C", "Si", "C", "Si", "C", "Si", "C", "Si", "C", "Si", "C", "Si", "C", "Si", "C", "Si", "C", "Si", "C", "Si", "C", "Si", "C", "Si", "C", "Si", "C", "Si", "C", "Si", "C", "Si", "C", "Si", "C", "Si", "C", "Si", "C", "Si", "Si", "C", "Si", "C", "C", "C", "Si", "C", "Si", "C", "C", "Si", "Si", "C", "Si", "Si", "C", "Si", "C", "Si", "Si", "Si", "Ti", "Ti", "Ti", "Ti", "Ti", "Ti", "Si", "Si", "Si", "Si", "Si", "Si", "Si", "Si", "Si", "Si", "Si", "Si", "Ti", "Ti", "Ti", "Ti", "Ti", "Ti", "Si", "Si", "Si", "Si", "Si", "Si", "Si", "Si", "Si", "Si", "Si", "Si", "Ti", "Ti", "Ti", "Ti", "Ti", "Ti", "Si", "Si", "Si"], "cartesian_positions_angstrom": [[-7.014, -2.413, -14.154], [-1.903, -2.426, -14.153], [-2.938, 1.918, -14.146], [-3.352, -6.287, -13.995], [-4.454, -1.935, -13.968], [-5.472, 2.401, -13.957], [-1.742, -0.098, -13.113], [-5.867, -4.523, -13.078], [-6.961, -0.155, -12.991], [-3.398, -3.918, -12.616], [-8.426, -3.986, -12.588], [-4.462, 0.411, -12.543], [-4.678, -6.545, -11.818], [-3.103, -1.495, -11.747], [-5.776, -2.225, -11.714], [-6.799, 2.196, -11.703], [-8.266, -1.692, -11.538], [-4.117, 2.646, -11.451], [-7.68, -3.22, -10.122], [-4.618, -3.378, -10.122], [-4.645, 1.166, -10.085], [-6.147, -0.033, -10.067], [-3.142, -8.646, -10.045], [-1.494, -3.294, -10.003], [-6.189, -4.435, -9.967], [-3.077, 0.066, -9.957], [-4.652, -7.572, -9.943], [-3.016, -4.359, -9.92], [-4.608, -2.224, -8.533], [-1.526, -2.179, -8.505], [-7.689, -2.182, -8.499], [-6.13, -1.124, -8.498], [-4.636, 2.196, -8.482], [-6.157, 3.29, -8.492], [-3.095, -1.113, -8.477], [-4.631, -6.525, -8.438], [-3.074, -5.465, -8.425], [-6.173, -5.444, -8.394], [-4.625, 1.082, -6.953], [-4.613, -3.27, -6.948], [-7.696, -3.26, -6.946], [-1.529, -3.262, -6.94], [-6.153, -0.01, -6.948], [-3.086, -0.01, -6.929], [-3.082, -8.698, -6.933], [-1.548, 1.084, -6.91], [-3.069, -4.349, -6.91], [-6.159, -4.344, -6.9], [-4.617, -2.177, -5.397], [-6.159, -5.443, -5.376], [-4.62, 2.174, -5.395], [-6.157, -1.089, -5.399], [-1.534, -2.177, -5.392], [-3.08, -5.442, -5.381], [-4.621, -6.532, -5.378], [-3.079, -1.092, -5.39], [-7.698, -2.174, -5.392], [-6.154, 3.267, -5.396], [-3.079, 0.0, -3.848], [-4.618, -3.265, -3.848], [-6.157, -4.354, -3.848], [-4.618, 1.088, -3.848], [0.0, 0.0, -3.848], [-1.539, -3.265, -3.848], [-3.079, -4.354, -3.848], [-1.539, 1.088, -3.848], [-6.157, 0.0, -3.848], [-7.696, -3.265, -3.848], [-4.618, -6.531, -2.309], [-3.079, -1.088, -2.309], [-4.618, -2.177, -2.309], [-6.157, -5.442, -2.309], [-7.696, -2.177, -2.309], [-6.157, 3.265, -2.309], [-1.539, -2.177, -2.309], [-3.079, -5.442, -2.309], [-4.618, 2.177, -2.309], [-6.157, -1.088, -2.309], [-3.079, -4.354, -0.77], [-1.539, 1.088, -0.77], [-3.079, 0.0, -0.77], [-4.618, -3.265, -0.77], [-6.157, 0.0, -0.77], [-7.696, -3.265, -0.77], [0.0, 0.0, -0.77], [-1.539, -3.265, -0.77], [-6.157, -4.354, -0.77], [-4.618, 1.088, -0.77], [-1.539, -2.177, 0.77], [-3.079, -5.442, 0.77], [-4.618, -6.531, 0.77], [-3.079, -1.088, 0.77], [-4.618, 2.177, 0.77], [-6.157, -1.088, 0.77], [-7.696, -2.177, 0.77], [-6.157, 3.265, 0.77], [-4.618, -2.177, 0.77], [-6.157, -5.442, 0.77], [0.0, 0.0, 2.309], [-1.539, -3.265, 2.309], [-3.079, -4.354, 2.309], [-1.539, 1.088, 2.309], [-6.157, -4.354, 2.309], [-4.618, 1.088, 2.309], [-6.157, 0.0, 2.309], [-7.696, -3.265, 2.309], [-3.079, 0.0, 2.309], [-4.618, -3.265, 2.309], [-7.696, -2.177, 3.848], [-6.157, 3.265, 3.848], [-1.539, -2.177, 3.848], [-3.079, -5.442, 3.848], [-4.618, -2.177, 3.848], [-6.157, -5.442, 3.848], [-4.618, 2.177, 3.848], [-6.157, -1.088, 3.848], [-4.618, -6.531, 3.848], [-3.079, -1.088, 3.848], [-6.148, -0.002, 5.386], [-7.694, -3.264, 5.39], [0.0, 0.009, 5.39], [-1.534, -3.27, 5.374], [-3.089, -0.005, 5.394], [-4.616, -3.267, 5.403], [-6.151, -4.352, 5.386], [-4.62, 1.094, 5.381], [-3.083, -4.351, 5.385], [-1.548, 1.083, 5.411], [-7.697, -2.144, 6.912], [-1.531, -2.179, 6.904], [-3.1, -5.466, 6.903], [-4.622, 2.181, 6.927], [-6.138, -1.109, 6.923], [-3.076, -1.116, 6.928], [-6.156, -5.459, 6.929], [-4.619, -6.548, 6.96], [-6.156, 3.29, 6.939], [-4.621, -2.211, 6.982], [-1.54, -3.337, 8.35], [-4.598, 1.125, 8.431], [-6.098, 0.014, 8.444], [-6.196, -4.365, 8.448], [-7.688, -3.155, 8.471], [-3.094, -4.384, 8.469], [-3.135, -0.043, 8.481], [-4.631, -3.313, 8.557], [-9.176, -4.374, 8.539], [-1.55, 1.072, 8.592], [-1.466, -2.538, 10.035], [-6.738, -2.432, 10.075], [-5.496, -6.706, 10.074], [-2.995, -6.39, 10.179], [-4.978, 2.396, 10.201], [-4.084, -1.898, 10.218], [-1.256, -0.178, 10.951], [-5.312, -4.418, 10.983], [-6.362, -0.161, 11.206], [-2.785, -3.996, 11.41], [-3.813, 0.437, 11.476], [-7.952, -3.974, 11.52], [-4.283, -6.512, 12.39], [-6.325, 2.208, 12.435], [-5.293, -2.149, 12.47], [-2.722, -1.675, 12.582], [-6.804, -6.008, 12.587], [-7.856, -1.691, 12.615], [-5.251, 0.088, 13.61], [-3.22, -8.625, 13.58], [-4.241, -4.27, 13.552], [-2.673, 0.682, 13.898], [-6.794, -3.693, 13.921], [-1.66, -3.694, 13.907], [-3.029, -6.236, 14.821], [-4.043, -1.888, 14.819], [-5.072, 2.479, 14.82], [-6.616, -1.314, 15.18], [-1.49, -1.312, 15.169], [-5.586, -5.656, 15.174], [-4.004, 0.464, 16.126], [-8.116, -3.896, 16.141], [-2.979, -3.894, 16.13], [-6.532, 0.943, 16.309], [-1.406, 0.941, 16.31], [-5.514, -3.408, 16.326], [-3.936, 2.707, 17.282], [-8.021, -1.64, 17.27], [-2.907, -1.642, 17.267], [-4.44, -5.42, 17.624], [-5.468, -1.06, 17.629], [-6.496, 3.279, 17.629], [-1.703, -3.618, 18.53], [-2.732, 0.733, 18.522], [-6.842, -3.631, 18.554], [-5.296, 1.319, 18.891], [-3.228, -7.399, 18.836], [-4.258, -3.033, 18.887]]}, "structure_relaxed_in_r2scan": {"lattice_angstrom": [[-6.157, 4.354, 0.0], [-3.079, -8.707, 0.0], [0.392, 1.217, 33.969]], "species": ["Si", "Si", "Si", "Si", "Si", "Si", "Si", "Si", "Si", "Ti", "Ti", "Ti", "Ti", "Si", "Ti", "Ti", "Si", "Si", "C", "C", "C", "Si", "Si", "C", "Si", "Si", "C", "Si", "Si", "Si", "Si", "C", "Si", "C", "C", "Si", "C", "C", "C", "C", "C", "C", "Si", "Si", "Si", "C", "Si", "Si", "Si", "C", "Si", "C", "Si", "C", "Si", "C", "Si", "C", "Si", "C", "Si", "C", "Si", "C", "Si", "C", "Si", "C", "Si", "C", "Si", "C", "Si", "C", "Si", "C", "Si", "C", "Si", "C", "Si", "C", "Si", "C", "Si", "C", "Si", "C", "Si", "C", "Si", "C", "Si", "C", "Si", "C", "Si", "C", "Si", "C", "Si", "C", "Si", "C", "Si", "C", "Si", "C", "Si", "C", "Si", "C", "Si", "C", "Si", "C", "Si", "C", "Si", "C", "Si", "C", "Si", "C", "Si", "C", "Si", "C", "Si", "Si", "C", "Si", "C", "C", "C", "Si", "C", "Si", "C", "C", "Si", "Si", "C", "Si", "Si", "C", "Si", "C", "Si", "Si", "Si", "Ti", "Ti", "Ti", "Ti", "Ti", "Ti", "Si", "Si", "Si", "Si", "Si", "Si", "Si", "Si", "Si", "Si", "Si", "Si", "Ti", "Ti", "Ti", "Ti", "Ti", "Ti", "Si", "Si", "Si", "Si", "Si", "Si", "Si", "Si", "Si", "Si", "Si", "Si", "Ti", "Ti", "Ti", "Ti", "Ti", "Ti", "Si", "Si", "Si"], "cartesian_positions_angstrom": [[-7.049, -2.457, -14.151], [-1.924, -2.467, -14.135], [-2.968, 1.897, -14.13], [-3.386, -6.332, -13.998], [-4.517, -2.01, -13.94], [-5.512, 2.36, -13.934], [-1.76, -0.072, -13.067], [-5.882, -4.566, -13.09], [-6.958, -0.174, -12.996], [-3.383, -3.995, -12.664], [-8.438, -4.041, -12.581], [-4.481, 0.358, -12.422], [-4.664, -6.52, -11.811], [-3.076, -1.542, -11.738], [-5.744, -2.264, -11.663], [-6.799, 2.151, -11.654], [-8.235, -1.735, -11.532], [-4.092, 2.659, -11.442], [-7.669, -3.216, -10.097], [-4.62, -3.384, -10.093], [-4.65, 1.173, -10.091], [-6.134, -0.055, -10.082], [-3.146, -8.636, -10.061], [-1.498, -3.311, -10.003], [-6.189, -4.439, -9.946], [-3.053, 0.091, -9.986], [-4.636, -7.554, -9.928], [-3.022, -4.366, -9.932], [-4.607, -2.22, -8.52], [-1.523, -2.173, -8.509], [-7.686, -2.179, -8.485], [-6.128, -1.123, -8.488], [-4.635, 2.192, -8.48], [-6.152, 3.287, -8.496], [-3.094, -1.103, -8.494], [-4.628, -6.519, -8.426], [-3.07, -5.459, -8.424], [-6.173, -5.444, -8.383], [-4.622, 1.082, -6.95], [-4.61, -3.271, -6.94], [-7.695, -3.26, -6.936], [-1.529, -3.259, -6.944], [-6.15, -0.008, -6.946], [-3.083, -0.01, -6.936], [-3.082, -8.699, -6.937], [-1.546, 1.085, -6.905], [-3.068, -4.348, -6.912], [-6.158, -4.345, -6.894], [-4.615, -2.176, -5.396], [-6.158, -5.443, -5.372], [-4.618, 2.175, -5.395], [-6.157, -1.088, -5.395], [-1.534, -2.177, -5.395], [-3.078, -5.441, -5.381], [-4.619, -6.532, -5.378], [-3.078, -1.09, -5.392], [-7.697, -2.173, -5.39], [-6.154, 3.267, -5.396], [-3.079, 0.0, -3.848], [-4.618, -3.265, -3.848], [-6.157, -4.354, -3.848], [-4.618, 1.088, -3.848], [0.0, 0.0, -3.848], [-1.539, -3.265, -3.848], [-3.079, -4.354, -3.848], [-1.539, 1.088, -3.848], [-6.157, 0.0, -3.848], [-7.696, -3.265, -3.848], [-4.618, -6.531, -2.309], [-3.079, -1.088, -2.309], [-4.618, -2.177, -2.309], [-6.157, -5.442, -2.309], [-7.696, -2.177, -2.309], [-6.157, 3.265, -2.309], [-1.539, -2.177, -2.309], [-3.079, -5.442, -2.309], [-4.618, 2.177, -2.309], [-6.157, -1.088, -2.309], [-3.079, -4.354, -0.77], [-1.539, 1.088, -0.77], [-3.079, 0.0, -0.77], [-4.618, -3.265, -0.77], [-6.157, 0.0, -0.77], [-7.696, -3.265, -0.77], [0.0, 0.0, -0.77], [-1.539, -3.265, -0.77], [-6.157, -4.354, -0.77], [-4.618, 1.088, -0.77], [-1.539, -2.177, 0.77], [-3.079, -5.442, 0.77], [-4.618, -6.531, 0.77], [-3.079, -1.088, 0.77], [-4.618, 2.177, 0.77], [-6.157, -1.088, 0.77], [-7.696, -2.177, 0.77], [-6.157, 3.265, 0.77], [-4.618, -2.177, 0.77], [-6.157, -5.442, 0.77], [0.0, 0.0, 2.309], [-1.539, -3.265, 2.309], [-3.079, -4.354, 2.309], [-1.539, 1.088, 2.309], [-6.157, -4.354, 2.309], [-4.618, 1.088, 2.309], [-6.157, 0.0, 2.309], [-7.696, -3.265, 2.309], [-3.079, 0.0, 2.309], [-4.618, -3.265, 2.309], [-7.696, -2.177, 3.848], [-6.157, 3.265, 3.848], [-1.539, -2.177, 3.848], [-3.079, -5.442, 3.848], [-4.618, -2.177, 3.848], [-6.157, -5.442, 3.848], [-4.618, 2.177, 3.848], [-6.157, -1.088, 3.848], [-4.618, -6.531, 3.848], [-3.079, -1.088, 3.848], [-6.155, -0.003, 5.394], [-7.697, -3.265, 5.391], [-0.006, 0.01, 5.39], [-1.54, -3.273, 5.37], [-3.095, -0.003, 5.389], [-4.62, -3.263, 5.402], [-6.153, -4.349, 5.387], [-4.625, 1.092, 5.377], [-3.09, -4.352, 5.386], [-1.556, 1.082, 5.407], [-7.706, -2.143, 6.913], [-1.552, -2.18, 6.894], [-3.111, -5.468, 6.908], [-4.626, 2.181, 6.917], [-6.152, -1.099, 6.937], [-3.086, -1.109, 6.924], [-6.168, -5.45, 6.93], [-4.631, -6.546, 6.953], [-6.168, 3.279, 6.927], [-4.64, -2.201, 6.976], [-1.572, -3.331, 8.324], [-4.612, 1.127, 8.413], [-6.125, 0.035, 8.488], [-6.23, -4.362, 8.459], [-7.719, -3.153, 8.481], [-3.112, -4.374, 8.476], [-3.143, -0.048, 8.488], [-4.656, -3.303, 8.547], [-9.177, -4.42, 8.544], [-1.553, 1.068, 8.594], [-1.491, -2.57, 10.025], [-6.786, -2.411, 10.092], [-5.532, -6.708, 10.072], [-3.051, -6.449, 10.072], [-5.032, 2.355, 10.181], [-4.163, -1.882, 10.193], [-1.299, -0.191, 10.952], [-5.326, -4.412, 10.954], [-6.376, -0.154, 11.216], [-2.805, -4.014, 11.376], [-3.853, 0.419, 11.474], [-7.976, -4.007, 11.504], [-4.26, -6.513, 12.354], [-6.33, 2.212, 12.427], [-5.289, -2.133, 12.456], [-2.73, -1.684, 12.574], [-6.8, -6.026, 12.566], [-7.881, -1.713, 12.579], [-5.215, 0.114, 13.606], [-3.182, -8.593, 13.571], [-4.204, -4.251, 13.541], [-2.647, 0.68, 13.872], [-6.779, -3.698, 13.88], [-1.651, -3.712, 13.862], [-3.004, -6.217, 14.818], [-4.006, -1.87, 14.832], [-5.036, 2.506, 14.819], [-6.587, -1.323, 15.146], [-1.455, -1.326, 15.128], [-5.556, -5.662, 15.141], [-3.921, 0.49, 16.106], [-8.046, -3.864, 16.123], [-2.901, -3.877, 16.109], [-6.446, 0.951, 16.284], [-1.343, 0.948, 16.304], [-5.448, -3.401, 16.318], [-3.816, 2.745, 17.289], [-7.898, -1.588, 17.276], [-2.78, -1.612, 17.253], [-4.327, -5.416, 17.58], [-5.344, -1.049, 17.588], [-6.38, 3.292, 17.597], [-1.562, -3.579, 18.525], [-2.602, 0.761, 18.54], [-6.732, -3.601, 18.547], [-5.173, 1.313, 18.86], [-3.128, -7.404, 18.814], [-4.138, -3.036, 18.841]]}}], "notes_on_the_results": {"notes": ["the search could add or remove atoms at the chemical potentials given, as if from a reservoir, and the interface energy includes what that gained; had the two crystals been their only source, with pure elements left over, the same cells would give 2.55 J/m², or less if those elements reacted in turn"]}, "run_times": ["structure search with the learned potential PET-MAD (196 atoms): 908 s on 16 vCPUs (AMD EPYC).", "r²SCAN relaxation in our DFT code (196 atoms): 305 s on 16 vCPUs (AMD EPYC).", "r²SCAN single point in our DFT code (196 atoms): 817 s on 16 vCPUs (AMD EPYC)."]}